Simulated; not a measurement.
{"formula": "NaLiSiAs2", "space_group": "C2/m", "property": "refractive index and optical absorption", "method": {"name": "r²SCAN by independent particles, moved to HSE06's gap, without excitons, local fields, phonons or spin–orbit coupling", "program": "dft", "known_error": "In our tests on 54 crystals with direct gaps over 1.2 eV, it missed the refractive index measured below the gap by 3% on average, while Abbe numbers were about a quarter too high, and absorption near the edge was often only half the measured."}, "notes": ["Coordinates of k are in the reciprocal axes of the conventional cell."], "caution": "Some of these results are doubtful; see the notes after them.", "values": {"refractive_index_at_long_wavelengths": 2.89, "electronic_permittivity": 8.38, "refractive_index_at_589_nm": 3.17, "refractive_index_at_589_nm_by_polarisation": {"perpendicular to the bc plane": 3.07, "along b": 3.12, "along c": 3.31}, "birefringence_at_long_wavelengths": 0.4, "birefringence_at_589_nm": 0.236, "abbe_number": null, "onset_of_direct_absorption_at_1_per_μm_eV": 0.91, "onset_above_band_gap_eV": 0.31, "onset_of_direct_absorption_at_10_per_μm_eV": 2.39, "direct_absorption_at_589_nm_per_μm": 3.5, "efficiency_of_an_ideal_solar_cell_0.5_μm_thick_by_direct_absorption_percent": 14.7}, "structure": {"cell": {"a": 13.546, "b": 3.872, "c": 9.863, "beta": 124.68}, "sites": [["Na", "4i", 0.2026, 0, 0.1379], ["Li", "4i", 0.3492, 0, 0.5848], ["Si", "4i", 0.0357, 0, 0.6803], ["As", "4i", 0.1554, 0, 0.5777], ["As", "4i", 0.4399, 0, 0.155]], "relaxed_in": "r²SCAN", "starting_structure": "a calculated one from the Alexandria database"}, "ground_state": {"method": "r²SCAN", "program": "dft", "energy_above_hull_meV_per_atom": 46, "magnetic_order": "none"}, "notes_on_the_results": {"notes": ["Every transition is moved up by 0.34 eV, which makes the least direct gap 0.77 eV, as in HSE06. The band gap in HSE06 is 0.60 eV, and without phonons nothing is absorbed between the two.", "The transition across r²SCAN's least direct gap, at the zone-boundary point k = (1, 0, 0), is forbidden or nearly so: its Kane energy 2|p|²/m is under 0.01 eV. No transition at that point up to 3.0 eV higher has a mean Kane energy of 1 eV.", "Some polarisation reaches 1 per μm at 0.84 eV, and at 1.91 eV all of them do, a spread of 1.07 eV. The first polarisation lies along b and the last at 55° from a, 90° apart.", "Up to 8 eV, the mean ε₂, smoothed by 0.1 eV, has peaks of 1.5 at 1.4 eV, 13 at 4.8 eV and 12 at 6.1 eV.", "Light of 589 nm lies above the direct gap, so the index there is the real part of a complex one, which we haven't tested and which can change fast with the wavelength. The mean index rises by 0.1051 from 656 to 486 nm, for an Abbe number of 20.7, which doesn't count, since the crystal absorbs at or near those wavelengths.", "Sunlight (AM1.5G) offers 62.4 mA/cm² above the band gap of 0.60 eV, of which a film 500 nm thick on a mirror, with no reflection at its front, absorbs 49.6 by direct transitions. With only the radiative loss of a perfect absorber with that gap, a film's efficiency would be 14.7%.", "The onsets share the error of HSE06's gap. In our tests on 27 semiconductors to which it gave under 1 eV, HSE06 missed the measured gap by 0.2 eV on average.", "The remaining notes are on the crystal's structure and ground state.", "In r²SCAN, a gap as narrow as this crystal's is often half the real one, or less."]}, "run_times": {"this_property": ["HSE06 single point with band energies, 5 runs (10 atoms, 81 k-points): from 24 s (bands at 6 k-points) to 34 s (bands at 10 k-points) on 16 vCPUs (Intel Xeon), summing to 2.3 min.", "r²SCAN single point with independent-particle optics (10 atoms, 180 k-points, 87 bands, k·p interpolation between the k-points): 85 s on 4 vCPUs (Intel Xeon).", "r²SCAN single point with independent-particle optics (10 atoms, 180 k-points, 1 k-point for the optics, 13 empty bands): 33 s on 4 vCPUs (Intel Xeon).", "Together these used 44 vCPU-minutes."]}}